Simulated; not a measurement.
{"formula": "FeZr2S4", "space_group": "Cm", "property": "piezoelectric response", "method": {"name": "r²SCAN, from the Berry phases and stresses of strained cells, the Born charges and the vibrations at Γ, at 0 K, with those charges from Berry phases, and with the electronic permittivity in PBEsol+U (U = 3.5 eV on Fe), in its magnetic order and averaged over that order's domains", "program": "dft", "known_error": "In our tests of r²SCAN on three crystals like wurtzite, d₃₃ was 2 to 20% from the measured one, and a soft crystal's coefficients, or those whose electrons' and atoms' parts largely cancel, can be much further off; none of those tests was on a magnet."}, "notes": ["The coefficients are the independent ones of one structural domain, in Voigt's notation, with x along a and y in the plane of a and b. e is for a held strain, and d for a free crystal. Both change sign in the inverted crystal.", "The remaining notes are on the crystal's structure and ground state.", "r²SCAN's large moments can open a gap in a chalcogenide or pnictide of Fe, Co or Ni that is really a metal, as FeSe is, though a real gap may also be over twice as wide.", "r²SCAN can choose the wrong magnetic order, or give one to a crystal that really has none.", "r²SCAN puts the magnetic metals Cr, Fe and Co too low in energy beside many of their compounds, so this crystal's energy above the hull may be too high."], "caution": "Some of these results are doubtful; see the notes after them.", "values": {"largest_longitudinal_e_C_per_m2": 0.8, "largest_longitudinal_d_pC_per_N": 7.4, "largest_shear_d_pC_per_N": 14.2, "size_of_hydrostatic_d_pC_per_N": 2.8, "largest_longitudinal_g_mV_m_per_N": 22.4, "largest_thickness_coupling_k2_percent": 1.2, "largest_shear_thickness_coupling_k2_percent": 1.7, "largest_clamped_film_e31f_C_per_m2": 0.56, "largest_harvesting_figure_GPa": 0.87, "e_C_per_m2": {"e11": 0.28, "e12": -0.03, "e13": -0.21, "e15": 0.19, "e24": 0.13, "e26": -0.07, "e31": -0.18, "e32": 0.22, "e33": 0.69, "e35": -0.25}, "d_pC_per_N": {"d11": 4.2, "d12": -0.6, "d13": -2.7, "d15": 2.5, "d24": 3.3, "d26": -0.2, "d31": -5.9, "d32": 1.4, "d33": 7.1, "d35": -1.3}, "elastic_constants_GPa": {"C11": 99.5, "C12": 41.8, "C13": 50.7, "C22": 160, "C23": 31.4, "C33": 129, "C44": 37.5, "C55": 36.9, "C66": 36.1, "C15": 8.4, "C25": -9.1, "C35": -19.1, "C46": -17.9}}, "structure": {"cell": {"a": 13.494, "b": 3.693, "c": 6.325, "beta": 117.74}, "sites": [["Fe", "2a", 0, 0, 0], ["Zr", "2a", 0.1819, 0, 0.859], ["Zr", "2a", 0.6765, 0, 0.3302], ["S", "2a", 0.0573, 0, 0.3978], ["S", "2a", 0.3055, 0, 0.3041], ["S", "2a", 0.5501, 0, 0.8729], ["S", "2a", 0.8042, 0, 0.804]], "relaxed_in": "r²SCAN", "starting_structure": "a calculated one from the Materials Project"}, "ground_state": {"method": "r²SCAN", "program": "dft", "energy_above_hull_meV_per_atom": 25, "magnetic_order": "antiferromagnetic"}, "notes_on_the_results": {"notes": ["Perturbation theory here doesn't take r²SCAN with spin, so the electronic permittivity, on which k² and g rest in part, is PBEsol+U's. HSE06 gave no electronic permittivity. The response to a field didn't converge with the k-points of our usual mesh, and no finer one was run. So PBEsol stood in for HSE06, with a U of 3.5 eV on Fe. In our tests PBEsol+U's value was 8 to 34% above HSE06's in seven magnets, and 81% in one with a narrow gap, so it doesn't compare well with another crystal's in HSE06.", "The longitudinal e is largest in size along (x, y, z) = (−0.28, 0.00, 0.96), at +0.80 C/m². Of that, +0.44 comes from the electrons with the atoms held, and +0.36 from the atoms' shifts, to which the vibration at 233 cm⁻¹ (65% S, 23% Zr and 12% Fe, by kinetic energy) gives +0.62.", "A plate's most nearly longitudinal thickness vibration has a coupling k² of up to 1.2%, with the plate's normal along (x, y, z) = (−0.10, 0.00, 1.00). Along it, the static permittivity with the cell held is 37.6, and the stiffness against stretching is 136 GPa. A shear thickness vibration's k² is up to 1.7%, with the normal along (x, y, z) = (−0.88, 0.00, 0.48). Its motion is along (x, y, z) = (0.69, 0.00, 0.72), with an e of 0.46 C/m² in size and a stiffness at zero field of 41.1 GPa. The static permittivity along that normal is 33.2.", "In a film that its substrate holds in the plane, the transverse coefficient e₃₁,f, which is the charge on its faces for a stretch in the plane, is up to 0.56 C/m² in size, with the film's normal along (x, y, z) = (−0.32, 0.00, 0.95). With that normal, e₃₁,f is −0.56 C/m² for a stretch along (x, y, z) = (0.95, 0.00, 0.32), against +0.05 for one across that. Of the −0.56, −0.33 comes from the electrons with the atoms held, and −0.23 from the atoms' shifts, to which the vibration at 233 cm⁻¹ (65% S, 23% Zr and 12% Fe, by kinetic energy) gives −0.99. The harvesting figure e₃₁,f²/ε is up to 0.87 GPa, with the normal along (x, y, z) = (−0.31, 0.00, 0.95), where the film's relative permittivity is 40.9.", "In size, the largest longitudinal d is 7.4 pC/N, along (x, y, z) = (−0.13, 0.00, 0.99). The largest voltage coefficient g of a plate with electrodes on its faces, which is d over the free crystal's permittivity, both along its normal, is 22.4 mV m/N, along (x, y, z) = (1.00, 0.00, 0.03). The largest shear coefficient of any cut is 14.2 pC/N in size, with the field along (x, y, z) = (−0.72, 0.00, 0.69), and the shear in a plane that contains the field. The hydrostatic coefficient, which is the polarisation that an equal pressure on all sides gives, is 2.8 pC/N in size.", "For comparison, the crystal was relaxed again and calculated wholly in PBEsol, with a U of 3.5 eV on Fe. Its volume there is 2.6% smaller. Its gap on the k-mesh is then 0.22 eV. That gives a largest longitudinal e of 0.68 C/m² and d of 7.2 pC/N. That relaxation, and any run in PBEsol with phonons or Berry phases, count in this record's times, but not in its values.", "The remaining notes are on the crystal's structure and ground state.", "Learned potentials relaxed some other structures of this formula and put them higher, and DFT didn't calculate them, so one may still be lower.", "A non-collinear magnetic order, of which none was calculated, is likely to be lower."]}, "run_times": {"this_property": ["r²SCAN finite-difference Γ-point phonons with their ground state (14 atoms, 180 k-points, spin-polarised): 18 min on 16 vCPUs (AMD EPYC).", "r²SCAN single point with Berry-phase polarisation, 56 runs (14 atoms, spin-polarised): from 27 s (180 k-points) to 73 s (294 k-points) on 16 vCPUs, summing to 39 min.", "HSE06 single point (14 atoms, 36 k-points, spin-polarised): 47 s on 16 vCPUs (AMD EPYC).", "HSE06 DFPT permittivity and Born charges with their ground state (14 atoms, 36 k-points, 6×6×6 k-mesh for the field's response in a reduced basis, 2×2×2 k-mesh for the exact exchange in that response, spin-polarised): 1.8 h on 32 vCPUs (AMD EPYC).", "PBEsol+U single point, 16 runs (14 atoms, spin-polarised): from 10 s (3×3×3 k-mesh, light settings) to 40 s (48 k-points) on 4 vCPUs (AMD EPYC), summing to 6.1 min.", "PBEsol+U single point, 3 runs (14 atoms, spin-polarised): from 25 s to 33 s (both of those: 180 k-points) on 16 vCPUs (AMD EPYC), summing to 90 s.", "PBEsol+U search for the lowest filling of the orbitals, 3 runs (14 atoms, 12 k-points, spin-polarised, light settings): 7 to 26 s each on 4 vCPUs (AMD EPYC), summing to 41 s.", "PBEsol+U single point with band energies, 6 runs (14 atoms, 180 k-points, spin-polarised): from 32 s (bands at 15 k-points) to 85 s (bands at 260 k-points) on 16 vCPUs, summing to 4.7 min.", "PBEsol+U DFPT permittivity and Born charges with their ground state (14 atoms, 180 k-points, 6×6×6 k-mesh for the density and further k-points of its own for the field's response, spin-polarised): 8.9 min on 16 vCPUs (AMD EPYC).", "PBEsol+U relaxation (14 atoms, 72 k-points, spin-polarised, 6 steps): 30 s on 16 vCPUs (AMD EPYC).", "PBEsol+U DFPT Γ-point phonons, permittivity and Born charges with their ground state (14 atoms, 180 k-points, further k-points of its own for the field's response, spin-polarised): 9.3 min on 16 vCPUs (AMD EPYC).", "PBEsol+U single point with Berry-phase polarisation, 13 runs (14 atoms, 392 k-points, spin-polarised): 54 to 82 s each on 16 vCPUs (AMD EPYC), summing to 14 min.", "Together these used 84 vCPU-hours."]}}